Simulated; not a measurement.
{"formula": "NaNiO2", "space_group": "C2/m", "property": "relaxed structure and ground state", "method": {"name": "r²SCANh", "program": "dft", "in_general": "The crystal is relaxed with density functional theory in a plane-wave PAW code, using r²SCANh, a hybrid of r²SCAN with a tenth of exact exchange, with spin. DFT starts from a learned potential's guess (PET-MAD or PET-OMat) where that lies near the starting structure, and from the starting structure too where the guess goes far. A few collinear magnetic orders are tried wherever a moment survives, and the relaxation keeps the starting symmetry unless such an order lowers it. All this is at 0 K, for perfectly ordered crystals, without zero-point energy, spin–orbit coupling, a Hubbard U or long-range dispersion forces. Here r²SCAN relaxes each crystal first and searches its magnetic orders. r²SCANh then relaxes it again on a coarser k-mesh, and its energy is corrected to the usual mesh by the change that r²SCAN shows between the two. That leaves an error of about 2 meV per atom in an insulator, and up to 20 in a metal. Where both functionals give a crystal no moments and a gap of over 0.15 eV, and r²SCAN shows that the coarser mesh displaces its structure, that is corrected in the same way.", "caveats": ["Elemental Ni's magnetic order and energy are in doubt, since its d orbitals have several states. In our tests in HSE06, a ferromagnet of lower symmetry lay 0.05 eV per atom below the cubic one that was compared."]}, "notes": ["Elemental Ni's magnetic order and energy are in doubt, since its d orbitals have several states. In our tests in HSE06, a ferromagnet of lower symmetry lay 0.05 eV per atom below the cubic one that was compared."], "values": {"volume_Å3_per_atom": 9.68, "density_g_per_cm3": 4.87, "formation_energy_eV_per_atom": -1.477, "band_gap_eV": 1.71, "least_direct_gap_eV": 1.93, "magnetic_order": "antiferromagnetic", "net_spin_moment_μB_per_formula_unit": 0.0, "largest_atomic_spin_moment_μB": 0.9}, "structure": {"cell": {"a": 5.318, "b": 2.807, "c": 5.553, "beta": 110.87}, "sites": [["Na", "2a", 0, 0, 0], ["Ni", "2d", 0, 0.5, 0.5], ["O", "4i", 0.2126, 0, 0.6964]], "relaxed_in": "r²SCANh", "starting_structure": "a measured one from the Crystallography Open Database", "before_relaxation": {"space_group": "C2/m", "cell": {"a": 5.33, "b": 2.86, "c": 5.59, "beta": 110.5}, "sites": [["Na", "2a", 0, 0, 0], ["Ni", "2d", 0, 0.5, 0.5], ["O", "4i", 0.222, 0, 0.705]]}}, "measured": ["Measured at an unlisted temperature: a = 5.330 Å, b = 2.860 Å, c = 5.590 Å and β = 110.50° (Dyer et al., Journal of the American Chemical Society 76, 1499, 1954; COD 4124638). The relaxed volume is 3.0% smaller. In the measured cell, the relaxed fractional coordinates put every atom within 0.06 Å of its measured place."], "notes_on_the_results": {"notes": ["Relaxed NaNiO₂: space group C2/m, 4 atoms in the primitive cell, 9.68 Å³ per atom, 4.87 g/cm³", "Neighbours: Na has 6 O (4 at 2.30 and 2 at 2.34 Å) [NaO₆ octahedron, angles 75 to 105°]. Ni has 6 O (4 at 1.89 and 2 at 2.17 Å) [NiO₆ octahedron, uneven bonds, angles 84 to 96°]. O has 3 Ni (2 at 1.89 and 1 at 2.17 Å, the nearest two 96° apart) and 3 Na (2 at 2.30 and 1 at 2.34 Å). The shortest Na–Na distance is 2.81 Å, Ni–Ni 2.81 Å and Na–Ni 3.09 Å.", "Formation energy: −1.477 eV per atom, from bcc Na (space group Im-3m), ferromagnetic fcc Ni (space group Fm-3m) and O₂ molecules.", "Magnetism: antiferromagnetic, with no net moment. Spins are parallel out to 2.81 Å, and opposed in half of the Ni–Ni pairs at 3.01 Å. The spins form (1 0 −1) layers 2.2 Å apart, two up and two down. The moments within atomic spheres, whose radii are about 0.4 of each atom's shortest bond and so grow with it, are Ni ±0.90; O ±0.15 and ±0.04 μB. r²SCAN searched the magnetic orders from 12 collinear starts, and its best with opposed spins was then relaxed in r²SCANh, as were parallel spins. In r²SCANh it lies 2.0 meV per Ni below them. In r²SCAN itself, the best order with opposed spins lies 0.3 meV per Ni below parallel spins.", "r²SCAN had relaxed the crystal to 9.77 Å³ per atom.", "Band gap (r²SCANh): 1.71 eV, indirect. The least direct gap is 1.93 eV. That is in the zone of the magnetic cell, which is 4 times as large as the crystal's primitive cell and folds its bands. On this structure r²SCAN's gap is 0.61 eV, and its least direct gap is 0.84 eV."]}, "run_times": {"this_calculation": ["r²SCAN single point, 20 runs: from 4 s (4 atoms, 256 k-points, spin-polarised) to 17 s (16 atoms, 96 k-points, spin-polarised, light settings) on 4 vCPUs, summing to 3.5 min.", "r²SCAN single point, 5 runs (spin-polarised): from 4 s (16 atoms, 96 k-points, light settings) to 33 s (16 atoms, 264 k-points) on 16 vCPUs (AMD EPYC), summing to 56 s.", "r²SCAN relaxation, 2 runs (spin-polarised): 12 s (4 atoms, 500 k-points, 7 steps) and 13 s (16 atoms, 288 k-points, 5 steps) on 16 vCPUs (AMD EPYC).", "r²SCANh single point, 3 runs (spin-polarised): from 17 s (16 atoms, 48 k-points) to 78 s (16 atoms, 64 k-points) on 16 vCPUs, summing to 2.1 min.", "PBEsol+U single point, 4 runs (spin-polarised): from 3 s (4 atoms, 64 k-points) to 5 s (16 atoms, 20 k-points) on 4 vCPUs (AMD EPYC), summing to 15 s.", "PBEsol+U search for the lowest filling of the orbitals, 2 runs (spin-polarised, light settings): 1 s (4 atoms, 64 k-points) and 4 s (16 atoms, 20 k-points) on 4 vCPUs (AMD EPYC).", "r²SCANh single point, 2 runs (spin-polarised): 54 s (4 atoms, 256 k-points) and 5.5 min (16 atoms, 64 k-points) on 16 vCPUs (AMD EPYC).", "r²SCANh relaxation, 2 runs (spin-polarised, 6 steps): 62 s (4 atoms, 256 k-points) and 3.1 min (16 atoms, 64 k-points) on 16 vCPUs (Intel Xeon).", "r²SCAN single point with band energies, 3 runs (16 atoms, 264 k-points, spin-polarised): from 8 s (bands at 38 k-points) to 47 s (bands at 228 k-points) on 16 vCPUs, summing to 95 s.", "r²SCANh single point with band energies (16 atoms, 48 k-points, bands at 4 k-points, spin-polarised): 26 s on 16 vCPUs (AMD EPYC).", "Together these used 4.5 vCPU-hours."]}}